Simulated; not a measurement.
{"formula": "CaTiIr", "space_group": "P4/nmm", "property": "orbital make-up of the electronic states", "method": {"name": "r²SCAN, with Löwdin's projections of the states", "program": "our DFT code", "known_error": "In our tests on 61 crystals, our DFT code and VASP agreed within 0.05 eV on a centre and 1 point on a share nine times in ten, but another choice of orbitals often changes a share by 10 to 60% of itself, and typically moves a centre by 0.1 eV, or by 0.3 for an early metal's d and 0.7 for a metal's p."}, "notes": ["Our DFT code projects the states on free atoms' orbitals, made orthogonal by Löwdin's method, and our own script averages over energy, so counts and shares are approximate.", "A shell's centre is the mean energy of the middle 80% of its filled states, over all its element's atoms, and its marks are the means around their 10% and 90% points. Its count includes its share of the bonds, so a formally empty shell has one too.", "Energies are from the Fermi level, and states are counted down to −12 eV, or −17 for Ti 3d. A shell may have gaps between its marks, so its centre is a mean and needn't be a level. Weight in a distant band can pull a mark far out, and the centre too.", "Densities of states are of both spins, and are converged to about 5%, except beside narrow peaks and in dips. Those at the Fermi level are averaged over about 0.1 eV, so beside a steep edge they take in its tail.", "The rest of the states lies in shells that aren't named, such as most elements' outer s, or in no orbital, as between the atoms. Most metals' empty p shells aren't projected on, so their neighbours' counts and shares take in part of that weight.", "The empty d shell of Ca is projected on for the shares, and not for the counts.", "The d shell of Ca is wide enough to take in part of the neighbours' states, so its weight at the Fermi level can be too high.", "These states are calculated without spin–orbit coupling, which would split Ir 5d."], "caution": "The crystal's structure or ground state is in some doubt; see the notes after the results.", "structure": {"origin_choice": 2, "cell": {"a": 4.28, "c": 7.248}, "sites": [["Ca", "2c", 0.25, 0.25, 0.3547], ["Ti", "2a", 0.75, 0.25, 0], ["Ir", "2c", 0.25, 0.25, 0.8161]], "relaxed_in": "r²SCAN", "starting_structure": "a calculated one from the Alexandria database"}, "values": {"filled_shells": {"Ti 3d": {"electrons_per_atom": 2.9, "centre_eV": -2.47, "lower_mark_eV": -3.9, "upper_mark_eV": -0.2}, "Ir 5d": {"electrons_per_atom": 8.2, "centre_eV": -3.06, "lower_mark_eV": -3.8, "upper_mark_eV": -2.2}}, "states_at_the_fermi_level_per_eV_per_atom": 1.25, "mean_states_per_eV_per_atom_in_ranges_from_the_fermi_level": {"−1.5 to 0 eV": 0.59, "−0.3 to 0 eV": 0.98, "0 to 0.3 eV": 1.05, "0 to 1.5 eV": 0.89}, "shares_at_the_fermi_level_percent": {"Ti 3d": 48, "Ca 3d": 16, "Ir 5d": 10, "the rest": 25}, "states_at_the_fermi_level_per_eV_per_atom_of_its_element": {"Ca 3d": 0.62, "Ti 3d": 1.81, "Ir 5d": 0.39}}, "ground_state": {"method": "r²SCAN", "program": "our DFT code", "energy_above_hull_meV_per_atom": 24, "magnetic_order": "ferromagnetic", "kind_of_order_is_decided_in_this_method": false}, "notes_on_the_results": {"notes": ["Within 1.5 eV of the Fermi level the density of states, per eV and atom and averaged over about 0.1 eV, is highest (1.92) at the upper end of that range. Within 1.5 eV of the Fermi level it is lowest (0.27) at −0.65 eV.", "The remaining notes are on the crystal's structure and ground state.", "The magnetic order is undecided, since the lowest states are too close to rank with confidence. DFT often gives a metal weak moments that the real one lacks, so this one's may not be real."]}, "run_times": {"this_property": ["Our DFT code, r²SCAN single point with density of states, 6 runs (6 atoms, 2,025-point k-mesh for the density of states, spin-polarised): from 23 s (320 k-points) to 68 s (1,352 k-points) on 16 vCPUs (AMD EPYC), summing to 4.5 min.", "Of these, the runs added for the analysis of the shells (methods run: r²SCAN) used 36 vCPU-minutes.", "Of these, the runs added for the analysis of the Fermi level (methods run: r²SCAN) used 35 vCPU-minutes.", "A calculation may also rest on runs that weren't added for it."]}}